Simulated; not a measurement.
{"step": "CCHCHCCHC(C)O* → CCHCHCCHCC* + O*", "face": "Rh(211)", "about": "Part of a network of reactions for the thermal atomic layer deposition of Rh on itself. The slab was cut from the crystal at rev-vdW-DF2's lattice (a = 3.811 Å), and is 8.4 Å thick, with its lowest 50% of atoms held. It has (111) terraces three atoms wide, between (100) steps. In rev-vdW-DF2's tests of this slab with Cl, CO and an adatom, a finer k-mesh than the energies' moved an energy of adsorption by up to 0.02 eV (1.3%), a wider cell (where the site was the same) by 0.006 eV (0.4%), and more held layers by 0.03 eV (1.7%), where the percentages are of those energies' mean size. The clean slab has no moment in rev-vdW-DF2, but r²SCAN+rVV10 has a magnetic state that is 2 meV an atom lower, which isn't used.", "method": "Plane-wave PAW DFT in our DFT code. rev-vdW-DF2 made the structures and vibrations, from starts that learned potentials proposed, and r²SCAN+rVV10, optB88-vdW and RPBE are single points on those structures. optB88-vdW is close kin to rev-vdW-DF2, so their agreement shows little, and RPBE has no dispersion, so it binds large fragments too weakly. A star marks what is adsorbed. Each fragment is alone in its cell on a clean face, where a film that grows is crowded and rough. Energies are electronic, with no zero-point energy unless they say so. The slab is Rh72, with its lowest 36 atoms held, in a cell of 1.07 nm² by 25 Å, with a dipole correction. Its k-mesh is 2×2 shifted for structures and 3×3 for energies, which are extrapolated from a Gaussian smearing of 0.2 eV. Each energy had a search for lower electronic states. rev-vdW-DF2's also tested for a magnet, and the other methods have spin only where it found one. Wavenumbers are with the slab held still, so by the reduced mass the stretch of a bond to one of its atoms is too low, by up to about half where that atom is much the lighter. Reactants and products are each at their lowest found, and apart, from runs that aren't among those timed here. Atoms count as bonded within 1.22 times the sum of their covalent radii plus 0.1 Å, and hollows of different stacking aren't told apart.", "search": "The learned potential PET-MAD began 18 scans and 40 guesses with the bonds half made, and refined the lowest, which it also tried at 24 other places. Another learned potential climbed from 32 copies of the lowest tops. DFT tried 2 of the lowest paths, and a lower one may exist. Moves between sites and conformers are taken to be faster than the step. One calculator jumped between all these structures, which is the likely cause of any warning on its trajectory's energy.", "known_errors": ["Against 15 barriers of small molecules on Ru, Rh, Ir and NiAl, derived from measurements (three are those of functionals that match molecular beams, one of them RPBE), the mean absolute error was 0.41 eV (46% of the mean size) in rev-vdW-DF2, 0.50 (55%) in r²SCAN+rVV10, 0.35 (39%) in optB88-vdW and 0.16 (18%) in RPBE. On average rev-vdW-DF2 put the 7 from the gas 0.56 eV (77%) too low, the 5 splittings on the surface 0.29 eV (31%) too low and the 3 recombinations 0.28 eV (22%) too high. In rev-vdW-DF2, 29 differences between them of over 0.2 eV (0.87 on average) were 58% off, and 86% had the right sign. So rev-vdW-DF2 missed our pass mark (0.2 eV and 25%, with differences under 50% off and 85% right in sign). RPBE met it. Trends between faces are barely tested. No measured case had a halogen, a precursor or a large ligand, or was on Mo or a silicide.", "A random 162 steps were searched again on PET-MAD alone, about three times as hard and from another seed. In rev-vdW-DF2 its top was over 0.1 eV lower (about 14% of a typical barrier) in 24, and that much higher in 11. Only 10 of the lower ones were converged saddles that lead to the products, and those were at most 0.5 eV lower.", "As a test of the program alone, VASP made r²SCAN+rVV10 single points on the same structures for 1099 steps of smaller fragments without spin. Its barriers differed from our DFT code's by a mean 0.004 eV (0.6% of their mean size), and by at most 0.03."], "outcome": "The top is a saddle that was converged on DFT's forces, with a negative curvature along its mode. DFT relaxations from its two sides gave the structures before and after it. Those could stop at 0.05 eV/Å, so either may be a shelf and no true minimum.", "top_above_the_reactants_eV": {"rev-vdW-DF2": 0.83, "r²SCAN+rVV10": 0.96, "optB88-vdW": 0.87, "RPBE": 1.08, "range": "0.25 eV, 27% of their mean size (0.13 eV without RPBE)"}, "reaction_energy_eV": {"rev-vdW-DF2": -0.24, "r²SCAN+rVV10": -0.22, "optB88-vdW": -0.22, "RPBE": -0.17, "range": "0.07 eV, 33% of their mean size (0.02 eV without RPBE)", "signs": "agree"}, "rates": {"about": "By transition-state theory, at kT/h over the highest in free energy of the top and the two sides, with no tunnelling, diffusion or count of equivalent paths. Where two fragments meet, a constant is per site, and is to be multiplied by both coverages. The adsorbate's atoms vibrate harmonically on a rigid slab, with imaginary modes and those under 50 cm⁻¹ raised to that, which understates the entropy of what is loosely bound.", "°C": [200, 300, 400], "forward": {"rev-vdW-DF2_zero_point_change_to_the_top_eV": -0.11, "rev-vdW-DF2_prefactor_over_the_top_at_300_°C_per_s": "1.1e+13", "log10_rate_constant_per_s": {"rev-vdW-DF2": [5.2, 6.7, 7.7], "r²SCAN+rVV10": [3.9, 5.6, 6.8], "optB88-vdW": [4.8, 6.3, 7.4], "RPBE": [2.6, 4.5, 5.8], "range": [2.6, 2.2, 1.9], "range_without_RPBE": [1.3, 1.1, 0.9]}}, "backward": {"rev-vdW-DF2_zero_point_change_to_the_top_eV": -0.02, "rev-vdW-DF2_prefactor_over_the_top_at_300_°C_per_s": "3.5e+12", "log10_rate_constant_per_s": {"rev-vdW-DF2": [1.3, 3.3, 4.7], "r²SCAN+rVV10": [0.2, 2.4, 3.9], "optB88-vdW": [1.1, 3.2, 4.6], "RPBE": [-0.6, 1.7, 3.4], "range": [1.9, 1.6, 1.3], "range_without_RPBE": [1.1, 0.9, 0.8]}}}, "in_rev-vdW-DF2": {"apart": {"CCHCHCCHC(C)O*": "C to 3 Rh (×2); C to 1 Rh (×4); C to 2 Rh; O to 1 Rh", "CCHCHCCHCC*": "C to 4 Rh; C to 2 Rh (×2); C to 1 Rh (×3); C to 3 Rh", "O*": "O to 2 Rh"}, "along_the_path": {"before": {"eV_against_the_top_on_the_structures_mesh": -0.75, "parting_C9–O11_Å": 1.34, "bonded": "C to 3 Rh; C to 1 Rh (×4); C to 2 Rh; C to 4 Rh; O to 2 Rh"}, "top": {"eV_against_the_top_on_the_structures_mesh": 0.0, "parting_C9–O11_Å": 1.93, "bonded": "C to 3 Rh; C to 1 Rh (×3); C to 2 Rh (×2); C to 4 Rh; O to 2 Rh"}, "after": {"eV_against_the_top_on_the_structures_mesh": -0.79, "parting_C9–O11_Å": 2.99, "bonded": "C to 3 Rh; C to 1 Rh (×3); C to 2 Rh (×2); C to 4 Rh; O to 3 Rh"}}, "at_the_top": {"bonds_to_the_slab_Å": {"C1–Rh(s)": [1.98, 1.98, 2.06], "C2–Rh(s)": [2.25], "C4–Rh(s)": [2.4], "C6–Rh(s)": [2.04, 2.08], "C7–Rh(s)": [2.33], "C9–Rh(s)": [2.07, 2.28], "C10–Rh(s)": [2.04, 2.09, 2.19, 2.28], "O11–Rh(s)": [1.99, 2.02]}, "own_bonds_Å": {"C1–C2": 1.46, "C2–C4": 1.46, "C4–C6": 1.45, "C6–C7": 1.47, "C7–C9": 1.45, "C9–C10": 1.41}, "bader_charge_e": -1.61, "bader_charges_e": {"C1": -0.33, "C2": -0.07, "C4": -0.07, "C6": -0.18, "C7": -0.04, "C9": -0.04, "C10": -0.33, "O11": -0.72}, "work_function_eV": {"clean": 5.15, "with_it": 4.75}, "d_band_centre_of_the_bonded_atoms_when_clean_eV": -1.78, "largest_move_of_a_slab_atom_Å": 0.2, "wavenumbers_cm-1": "435i 184 252 266 310 330 355 364 383 396 410 445 468 494 499 543 574 678 754 801 848 924 957 1061 1092 1163 1257 1275 1350 1356 2990 2993 3009", "structure_Å": "C1 0.00 0.00 0.24; C2 -0.89 -0.65 1.20; H3 -0.40 -1.18 2.03; C4 -2.23 -0.17 1.48; H5 -2.60 -0.41 2.49; C6 -3.00 0.78 0.72; C7 -4.20 1.44 1.27; H8 -4.41 1.30 2.34; C9 -4.77 2.58 0.61; C10 -6.07 2.98 0.25; O11 -3.54 4.06 0.79; Rh(s) -0.47 -0.82 -1.51; Rh(s) -0.12 1.79 -0.61; Rh(s) 1.90 -0.01 -0.55; Rh(s) -1.77 -2.39 0.08; Rh(s) -4.02 -0.90 0.05; Rh(s) -2.56 0.94 -1.28; Rh(s) -6.08 0.80 0.05; Rh(s) -4.60 2.60 -1.45; Rh(s) -6.64 4.32 -1.25; Rh(s) -8.07 2.61 0.08; Rh(s) -2.17 3.52 -0.59; Rh(s) -4.22 5.26 -0.63"}}, "run_times": ["a search for a fragment's poses with the learned potential PET-MAD (83 atoms): 612 s on 16 vCPUs (AMD EPYC).", "a search for a step's saddles with the learned potential PET-MAD (83 atoms): 419 s on 16 vCPUs (AMD EPYC).", "rev-vdW-DF2 search for a saddle and its ends in our DFT code, with the learned potential PET-MAD choosing the steps (83 atoms): 682 s on 16 vCPUs (AMD EPYC).", "rev-vdW-DF2 relaxation of a slab in our DFT code (72 atoms): 34 s on 16 vCPUs (AMD EPYC).", "rev-vdW-DF2 single point on a slab in our DFT code, with a search for lower electronic states, 3 runs (72 to 83 atoms): 25 to 867 s each on 16 vCPUs (AMD EPYC, Intel Xeon).", "r²SCAN+rVV10 single point on a slab in our DFT code, with a search for lower electronic states, 2 runs (72 to 83 atoms): 122 to 249 s each on 16 vCPUs (AMD EPYC).", "optB88-vdW single point on a slab in our DFT code, with a search for lower electronic states, 2 runs (72 to 83 atoms): 38 to 69 s each on 16 vCPUs (AMD EPYC).", "RPBE single point on a slab in our DFT code, with a search for lower electronic states, 2 runs (72 to 83 atoms): 29 to 53 s each on 16 vCPUs (AMD EPYC).", "searches for saddles and their ends with a learned potential, and not DFT (83 atoms): 20 s on one shared H100.", "rev-vdW-DF2 force constants of an adsorbate by finite differences in our DFT code, 2 runs (83 atoms): 522 to 1,018 s each on 16 vCPUs (AMD EPYC)."]}